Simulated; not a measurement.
{"formula": "SrCuP", "space_group": "P6_3/mmc", "property": "surface energy and work function", "of": {"face": "(1 0 -1 1)", "terminations": ["Sr, with Cu at 0.27 Å beneath it as cut", "Cu, with P at 1.09 Å beneath it as cut"]}, "method": {"name": "r²SCAN on a slab", "program": "dft", "known_error": "In our r²SCAN tests, work functions were 0.2 eV too low on average and up to 0.7 (37 faces of 16 crystals), and five elements' mean surface energies within 21% of measurement; compounds' are untested."}, "notes": ["The surface stress is rough: in our test on one face of a metal, it went from 0.8 to 1.9 N/m with the mesh and the thickness.", "The cut breaks 13.2 Sr–P (3.18 Å) and 5.3 Cu–P (2.37 Å) bonds per nm², for the two new faces together.", "The slab's two sides differ, so its energy and stress are their means, and any pair of numbers is in the order of the terminations.", "The slab is bare and stoichiometric. A learned potential (PET-OMat) chose its cut and starting positions, from which r²SCAN relaxed it, with its middle held. A reconstruction may have been missed, and no other thickness was tried."], "caution": "Some of these results are doubtful; see the notes after them.", "values": {"mean_surface_energy_J_per_m2": 1.09, "work_function_eV": [2.57, 3.86], "mean_tensile_surface_stress_averaged_over_directions_N_per_m": 0.2, "outer_atoms_move_out_from_slab_middle_A": [{"Sr": -0.1}, {"Cu": -0.28}]}, "structure": {"cell": {"a": 4.103, "c": 8.514}, "sites": [["Sr", "2a", 0, 0, 0], ["Cu", "2c", "1/3", "2/3", 0.25], ["P", "2d", "1/3", "2/3", 0.75]], "relaxed_in": "r²SCAN", "starting_structure": "a calculated one from the Materials Project", "slab": {"atoms": 30, "thickness_A": 16.4, "surface_cell": {"a": 4.1, "b": 9.45, "gamma": 77.5}}}, "ground_state": {"method": "r²SCAN", "program": "dft", "energy_above_hull_meV_per_atom": 0, "magnetic_order": "none"}, "notes_on_the_results": {"notes": ["Those differ slightly, which adds to the error of any difference between the runs, and can by itself fail a check.", "Another cut of this face gives 0.91 J/m².", "The remaining notes are on the crystal's structure and ground state.", "The ground state's bands, in r²SCAN, touch or overlap only slightly, and that functional can close a real gap."]}, "run_times": {"this_property": ["The learned potential PET-OMat, first guess at the structure, which DFT may not use (6 atoms): 7 s on 4 vCPUs (AMD EPYC).", "The learned potential PET-OMat, screening and relaxations of candidate slabs, 3 runs (at most 112 atoms): from 19 s (1 face) to 3.0 min (13 faces) on 16 vCPUs, summing to 4.4 min.", "r²SCAN relaxation in a fixed cell, 4 runs (cell with vacuum): from 50 s (30 atoms, 36 k-points, 5 steps) to 5.3 min (60 atoms, 20 k-points, 6 steps) on 16 vCPUs (Intel Xeon), summing to 9.2 min.", "r²SCAN single point, 5 runs: from 25 s (12 atoms, 896 k-points) to 2.4 min (30 atoms, 84 k-points, cell with vacuum) on 16 vCPUs, summing to 6.7 min.", "r²SCAN single point, 2 runs (6 atoms, 1,680 k-points): 50 to 65 s each on 4 vCPUs.", "r²SCAN single point with band energies, 2 runs (cell with vacuum): 1.9 min (60 atoms, 42 k-points, bands at 17 k-points) and 2.2 min (30 atoms, 70 k-points, bands at 21 k-points) on 16 vCPUs.", "r²SCAN single point (24 atoms, 112 k-points, cell with vacuum): 86 s on 16 vCPUs (Intel Xeon).", "Together these used 7.0 vCPU-hours.", "These runs were for 4 cuts of its faces together."]}}